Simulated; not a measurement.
{"formula": "OsS2", "space_group": "Pa-3", "property": "relaxed structure and ground state", "method": {"name": "PBEsol", "program": "VASP 6.6.1", "in_general": "The crystal is relaxed with density functional theory in VASP, a plane-wave PAW code, using PBEsol, a GGA functional, with spin. DFT starts from a learned potential's guess (PET-MAD or PET-OMat) where that lies near the starting structure, and from the starting structure too where the guess goes far. A few collinear magnetic orders are tried wherever a moment survives, and the relaxation keeps the starting symmetry unless such an order lowers it. All this is at 0 K, for perfectly ordered crystals, without zero-point energy, spin–orbit coupling, a Hubbard U or long-range dispersion forces. VASP gives the energies, forces and stresses, and our own optimiser moves the atoms and the cell, with the stress corrected for the finite cutoff."}, "structure": {"cell": {"a": 5.603}, "sites": [["Os", "4a", 0, 0, 0], ["S", "8c", 0.3839, 0.3839, 0.3839]], "relaxed_in": "PBEsol", "starting_structure": "a measured one from the Crystallography Open Database", "before_relaxation": {"space_group": "Pa-3", "cell": {"a": 5.619}, "sites": [["Os", "4a", 0, 0, 0], ["S", "8c", 0.3862, 0.3862, 0.3862]]}}, "values": {"volume_Å3_per_atom": 14.66, "density_g_per_cm3": 9.6, "formation_energy_eV_per_atom": -0.505, "band_gap_eV": 0.0, "magnetic_order": "none"}, "measured": ["Measured at an unlisted temperature: a = 5.619 Å (Stingl et al., Zeitschrift für Kristallographie, 1992; COD 9008419). The relaxed volume is 0.8% smaller. In the measured cell, the relaxed fractional coordinates put every atom within 0.03 Å of its measured place."], "notes_on_the_results": {"notes": ["Relaxed OsS₂: space group Pa-3, 12 atoms in the primitive cell, 14.66 Å³ per atom, 9.60 g/cm³", "Neighbours: Os has 6 S at 2.34 Å [OsS₆ octahedron, angles 86 to 94°]. S has 1 S at 2.25 Å and 3 Os at 2.34 Å. The shortest Os–Os distance is 3.96 Å.", "Formation energy: −0.505 eV per atom, from hcp Os (space group P6_3/mmc) and orthorhombic S₈ (space group Fddd).", "Magnetism: no moments. No lower state came from starting with parallel spins.", "Band gap (PBEsol): none, as the valence and conduction bands overlap, by at least 0.15 eV. The density of states at the Fermi level, averaged over about 0.1 eV, is 0.03 per eV per atom."]}, "run_times": {"this_calculation": ["VASP, PBEsol single point, 4 runs (12 atoms): from 15 s (128 k-points, light settings) to 44 s (128 k-points, spin-polarised, light settings) on 16 vCPUs, summing to 1.9 min.", "The learned potential PET-OMat, finite-difference Hessian to precondition DFT's relaxation (12 atoms): 13 s on 4 vCPUs (Intel Xeon).", "VASP, PBEsol relaxation (12 atoms, 108 k-points, 4 steps): 58 s on 16 vCPUs (Intel Xeon).", "VASP, PBEsol single point with band energies (12 atoms, 250 k-points, bands at 226 k-points): 2.1 min on 16 vCPUs (AMD EPYC).", "Together these used 80 vCPU-minutes."]}}